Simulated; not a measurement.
{"material": "amorphous HfSiO₄", "defect": "N in place of O", "method": "These results are calculated by density functional theory, in the hybrid HSE06 unless a key names another functional. The film is modelled by 6 periodic cells, with no surface, which were chosen from 8 for a low energy, a wide gap and few dangling bonds. First the learned potential PET-MAD-S 1.6 quenched them from the melt at about 70 K/ps, with springs to keep hot anions from pairing. r²SCAN then aged each by keeping whichever of over 100 local disturbances lowered it, and r²SCAN+rVV10 relaxed it to zero stress. Plain r²SCAN then relaxed its atoms once more. Each site is a random O atom of a cell. The film only relaxes about the defect, and isn't melted or annealed with it, so an impurity that was there during growth may be bonded otherwise. Our plane-wave PAW DFT code relaxed each charge at fixed volume and spin, first in r²SCAN (500 eV) from distorted starts and from the neighbouring charges' structures, and then in HSE06 (450 eV) from the best of those, at Γ. Spin–orbit coupling and zero-point motion are left out. Charged cells have Kumagai and Oba's correction, and vertical levels that of Gake et al., both in our own code, with the film's dielectric constants from perturbation theory in r²SCAN, at Γ in one to three of its cells.", "known_error": "In our tests, mostly on vacancies, H and main-group guests in oxides and nitrides, a site's thermodynamic level in HSE06 moved by 0.05 eV in VASP at the same structures (root mean square), by 0.2 in a cell four times as large, and by 0.2 with 60% more starts, which moved a mean of six sites by 0.1. Most hardly moved, and a few by 1 eV or more. Those starts moved HSE06's vertical levels by 0.4 eV, and formation energies in both HSE06 and r²SCAN by 0.2, apart from two sites in Si₃N₄. Where we compared them, HSE06's gaps of such cells lay from about 1.5 eV under measured ones (SiO₂ and AlN) to about 1 over (Nb₂O₅), so whether a level near an edge is in a real film's gap isn't settled.", "check_against_measurements": "In HSE06, eleven vertical levels in amorphous oxides were 0.9 eV from measured absorption, photoemission and detrapping energies (root mean square), which misses our bar of 0.6, though an absorption also has the attraction that these leave out. The error in a change was 1.2 eV, against 2.1 for predicting none. HSE06's thermodynamic levels in two silicate glasses failed against redox potentials in melts: under 80% of pairs were in order, and changes were worse than predicting none. A melt compensates each charge and these cells don't, and the errors follow the defect's charge, by about 1 eV for each unit.", "definitions": "A level is the Fermi level at which two relaxed charges are equal in energy, whatever barrier lies between them. A vertical level keeps the atoms of its first charge, and has no attraction between electron and hole. Each method's edges are its own highest filled and lowest empty levels of the same cell with nothing added. They can be tail states, and they and the film's own traps can lie on the miscoordinated atoms that a fast quench leaves. U is the level at which a charge gains an electron less that at which it loses one. It is given only at sites where every carrier is on or beside the defect, so its mean needn't be the difference of the mean levels. A carrier counts as spread if under about half of it lies in a sphere of 15 atoms' volume. So small a cell can't hold a shallow, hydrogen-like state. A state with no unpaired electron is spin-restricted. Each method has its own state of each charge, which is the lowest that it found, except that one with a spread carrier has to be 0.7 eV lower to count, and one with a carrier trapped elsewhere 0.5 eV. Charges that weren't tried can be lower, as the film itself can trap further carriers. A bond is any contact within 0.45 Å of the covalent radii's sum that no third atom bridges at over 80°. Formation energies have the Fermi level at the method's own valence edge, and exchange atoms with N₂ molecules and O₂ molecules. They leave out what the glass itself gained, where undoing the defect shows a gain. An atom's spin or share is that in its Voronoi cell.", "charges_tried": ["+1", "0", "−1"], "site": "2 of 6", "place_angstrom": [5.62, 9.14, 5.75], "bonds_of_the_O_that_was_there_in_r2scan": "Si at 1.60, Si at 1.64 Å", "the_host_cells_atoms_by_number_of_bonds_in_r2scan": {"Hf": {"5": 3, "6": 8, "7": 5, "8": 2}, "O": {"2": 35, "3": 32, "4": 5}, "Si": {"4": 18}}, "structure_before_relaxing_made_from_the_r2scan_host": {"lattice_angstrom": [[11.216, -0.168, -0.146], [-0.168, 11.274, -0.493], [-0.139, -0.49, 11.715]], "positions_angstrom": {"Hf1": [1.93, 1.25, 8.39], "Hf2": [2.91, 9.06, 1.54], "Hf3": [10.09, 8.39, 4.92], "Hf4": [0.16, 4.84, 1.02], "Hf5": [9.53, 5.81, 10.0], "Hf6": [2.87, 10.13, 9.76], "Hf7": [6.29, 4.38, 2.33], "Hf8": [3.73, 6.86, 9.02], "Hf9": [10.75, 9.46, 1.72], "Hf10": [5.75, 0.67, 1.84], "Hf11": [1.45, 8.65, 7.02], "Hf12": [9.83, 2.53, 3.53], "Hf13": [9.43, 9.12, 8.58], "Hf14": [6.83, 5.53, 8.17], "Hf15": [1.08, 7.36, 10.75], "Hf16": [6.08, 7.21, 0.32], "Hf17": [0.97, 0.13, 5.03], "Hf18": [6.47, 8.53, 9.3], "O19": [9.74, 5.62, 2.14], "O20": [7.27, 0.01, 6.18], "O21": [1.06, 9.47, 5.3], "O22": [1.35, 10.7, 2.19], "O23": [5.61, 6.73, 10.04], "O24": [9.31, 8.12, 2.23], "O25": [11.22, 6.27, -0.28], "O26": [7.49, 9.39, 7.6], "O27": [4.58, 8.04, 1.12], "O28": [2.6, 1.83, 1.89], "O29": [9.45, 2.21, 8.17], "O30": [4.78, 4.81, 3.42], "O31": [7.71, 4.03, 3.76], "O32": [6.89, 4.81, 6.34], "O33": [3.09, 2.79, 7.92], "O34": [0.94, 1.02, 6.74], "O35": [7.64, 3.45, 0.33], "O36": [2.51, 5.75, 4.5], "O37": [10.19, -0.3, 8.95], "O38": [7.93, 9.89, 9.94], "O39": [8.47, 1.25, 4.09], "O40": [7.17, 4.47, 9.86], "O41": [9.7, 3.88, 11.03], "O42": [3.83, 0.64, 9.33], "O43": [7.16, 6.43, 2.04], "O44": [0.48, 1.97, 9.48], "O45": [6.55, 2.37, 5.43], "O46": [9.89, 2.95, 1.48], "O47": [4.76, 4.96, 8.35], "O48": [11.25, 4.01, 7.08], "O49": [0.69, 6.78, 6.68], "O50": [2.0, 0.77, -0.49], "O51": [8.05, 7.11, 8.97], "O52": [5.71, 2.35, 10.27], "O53": [11.26, 1.35, 3.76], "O54": [1.95, -0.84, 8.53], "O55": [7.51, 0.28, 1.08], "O56": [3.42, 7.96, 6.87], "O57": [9.55, 10.2, 0.39], "O58": [0.28, 7.05, 3.86], "O59": [8.51, 6.8, -0.02], "O60": [8.97, 4.82, 8.13], "O61": [2.76, 0.8, 4.42], "O62": [4.92, 6.66, 5.15], "O63": [4.0, 4.26, 5.93], "O64": [10.4, 7.92, 9.88], "O65": [4.52, 8.95, 9.31], "O66": [2.79, 6.28, 10.58], "O67": [2.41, 8.95, 11.32], "O68": [0.91, 8.43, 1.08], "O69": [9.02, 3.35, 5.86], "O70": [3.8, 10.9, 1.83], "O71": [0.2, 5.91, 9.16], "O72": [5.77, 7.29, 7.58], "O73": [6.1, 0.27, 3.76], "O74": [1.98, 8.13, 9.0], "O75": [10.45, 9.96, 3.64], "O76": [1.57, 5.7, 2.08], "O77": [9.32, 1.36, 10.7], "O78": [4.89, 0.57, -0.14], "O79": [2.42, 5.34, 7.86], "O80": [9.3, 6.49, 4.73], "O81": [10.82, 4.25, 3.93], "O82": [3.54, 2.85, -0.38], "O83": [6.97, 9.04, -0.13], "O84": [8.25, 8.99, 5.14], "O85": [5.72, 2.57, 1.97], "O86": [-0.79, 8.85, 7.06], "O87": [5.74, 5.06, 0.31], "O88": [2.63, 7.98, 3.17], "O89": [1.11, 3.29, 0.37], "Si90": [7.08, 0.92, 4.85], "Si91": [2.23, 2.15, 0.32], "Si92": [10.29, 5.73, 3.76], "Si93": [9.19, 3.06, 0.0], "Si94": [7.47, 3.69, 5.36], "Si95": [4.91, 7.8, 6.26], "Si96": [8.21, -0.95, 0.35], "Si97": [8.7, 6.79, 1.59], "Si98": [3.6, 4.21, 7.48], "Si99": [6.42, 3.61, 10.97], "Si100": [4.05, 5.35, 4.75], "Si101": [7.13, 9.71, 6.02], "Si102": [10.17, 1.27, 9.29], "Si103": [1.81, 6.64, 3.36], "Si104": [4.61, 1.87, -1.09], "Si105": [2.7, 0.56, 2.85], "Si106": [0.77, 5.55, 7.69], "Si107": [9.69, 3.58, 7.34], "N108": [5.62, 9.14, 5.75]}}, "gap_in_hse06_ev": 6.01, "gap_in_r2scan_ev": 4.84, "levels": [{"charges": "+1/0", "above_valence_edge_in_hse06_ev": 0.63, "below_conduction_edge_in_hse06_ev": 5.38, "above_valence_edge_in_r2scan_ev": -0.06}, {"charges": "0/−1", "above_valence_edge_in_hse06_ev": 2.27, "below_conduction_edge_in_hse06_ev": 3.74, "above_valence_edge_in_r2scan_ev": 1.49}], "vertical_levels": [{"from_charge": "+1", "to_charge": "0", "above_valence_edge_in_hse06_ev": 2.25, "below_conduction_edge_in_hse06_ev": 3.76}, {"from_charge": "0", "to_charge": "−1", "above_valence_edge_in_hse06_ev": 3.93, "below_conduction_edge_in_hse06_ev": 2.08}, {"from_charge": "−1", "to_charge": "0", "above_valence_edge_in_hse06_ev": 0.22, "below_conduction_edge_in_hse06_ev": 5.79}], "u_by_charge_in_hse06_ev": {"0": 1.64}, "states_in_hse06": [{"charge": "+1", "unpaired_electrons": 2, "carriers": "on or beside the defect", "lowest_of_the_charges_tried_at_fermi_levels": "below 0.63 eV", "formation_energy_in_hse06_ev": 4.8, "formation_energy_in_r2scan_ev": 5.4, "correction_included_in_hse06_ev": 0.2, "bonds_of_the_added_N": "Si at 1.78, Si at 1.81 Å", "atoms_with_most_spin": [{"atom": "N108", "spin": 1.72}], "other_minima": [{"uncorrected_energy_over_this_in_hse06_ev": 0.08, "unpaired_electrons": 0}], "unpaired_electrons_tried_in_either_method": [0, 2], "starts": {"HSE06": 2, "r²SCAN": 14}, "largest_force_ev_per_angstrom": 0.031, "relaxed_positions_of_atoms_that_moved_over_0.15_angstrom": {"Si95": [4.82, 7.66, 6.26], "Si101": [7.34, 9.85, 6.03]}}, {"charge": "0", "unpaired_electrons": 1, "carriers": "on or beside the defect", "lowest_of_the_charges_tried_at_fermi_levels": "above 0.63 eV and below 2.27 eV", "formation_energy_in_hse06_ev": 5.43, "formation_energy_in_r2scan_ev": 5.35, "bonds_of_the_added_N": "Si at 1.70, Si at 1.73 Å", "atoms_with_most_spin": [{"atom": "N108", "spin": 0.88}], "unpaired_electrons_tried_in_either_method": [1], "starts": {"HSE06": 1, "r²SCAN": 20}, "largest_force_ev_per_angstrom": 0.029, "relaxed_positions_of_atoms_that_moved_over_0.15_angstrom": {"N108": [5.57, 9.19, 5.61]}}, {"charge": "−1", "unpaired_electrons": 0, "lowest_of_the_charges_tried_at_fermi_levels": "above 2.27 eV", "formation_energy_in_hse06_ev": 7.7, "formation_energy_in_r2scan_ev": 6.84, "correction_included_in_hse06_ev": 0.15, "bonds_of_the_added_N": "Si at 1.64, Si at 1.67, Hf at 2.28 Å", "other_minima": [{"uncorrected_energy_over_this_in_hse06_ev": 0.2, "unpaired_electrons": 0}], "unpaired_electrons_tried_in_either_method": [0], "starts": {"HSE06": 2, "r²SCAN": 8}, "largest_force_ev_per_angstrom": 0.027, "relaxed_positions_of_atoms_that_moved_over_0.15_angstrom": {"Hf18": [6.36, 8.62, 8.62], "O23": [5.65, 6.89, 10.02], "O26": [7.83, 9.78, 7.61], "O33": [3.07, 2.75, 7.72], "O37": [10.31, -0.36, 9.19], "O38": [7.72, 9.45, 10.03], "O47": [4.76, 4.79, 8.52], "O51": [7.96, 7.12, 8.63], "O55": [7.47, 0.29, 0.91], "O62": [4.9, 6.87, 4.98], "O63": [4.12, 4.47, 5.98], "O64": [10.35, 7.77, 9.92], "O72": [5.48, 6.96, 7.55], "O83": [7.04, 8.99, 0.58], "Si96": [8.12, -1.1, 0.43], "Si101": [7.21, 9.84, 6.08], "N108": [5.74, 9.18, 6.49]}}]}